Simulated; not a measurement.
{"step": "Ru(hfac)2(CO)* → Ru(hfac)2* + CO*", "abbreviations": {"hfac": "hexafluoroacetylacetonate, C5HO2F6"}, "face": "Ru(0001)", "about": "Part of a network of reactions for the thermal atomic layer deposition of Ru on itself. The slab was cut from the crystal at rev-vdW-DF2's lattice (a = 2.711, c = 4.276 Å), and is 6.4 Å thick, with its lowest 50% of atoms held. In rev-vdW-DF2's tests of this slab with Cl, CO and an adatom, a finer k-mesh than the energies' moved an energy of adsorption by up to 0.01 eV (0.5%), a wider cell (where the site was the same) by 0.01 eV (0.6%), and more held layers by 0.07 eV (3.3%), where the percentages are of those energies' mean size.", "method": "Plane-wave PAW DFT in our DFT code. rev-vdW-DF2 made the structures and vibrations, from starts that learned potentials proposed, and r²SCAN+rVV10, optB88-vdW and RPBE are single points on those structures. optB88-vdW is close kin to rev-vdW-DF2, so their agreement shows little, and RPBE has no dispersion, so it binds large fragments too weakly. A star marks what is adsorbed. Each fragment is alone in its cell on a clean face, where a film that grows is crowded and rough. Energies are electronic, with no zero-point energy unless they say so. The slab is Ru100, with its lowest 50 atoms held, in a cell of 1.59 nm² by 27.5 Å, with a dipole correction. Its k-mesh is 2×2 shifted for structures and 3×3 shifted for energies, which are extrapolated from a Gaussian smearing of 0.2 eV. Each energy had a search for lower electronic states. rev-vdW-DF2's also tested for a magnet, and the other methods have spin only where it found one. Wavenumbers are with the slab held still, so by the reduced mass the stretch of a bond to one of its atoms is too low, by up to about half where that atom is much the lighter. Reactants and products are each at their lowest found, and apart, from runs that aren't among those timed here. Atoms count as bonded within 1.22 times the sum of their covalent radii plus 0.1 Å, and hollows of different stacking aren't told apart.", "search": "The learned potential PET-MAD began 54 scans and 120 guesses with the bonds half made, and refined the lowest, which it also tried at 72 other places. Another learned potential climbed from 32 copies of the lowest tops. DFT tried 2 of the lowest paths, and a lower one may exist. Moves between sites and conformers are taken to be faster than the step. One calculator jumped between all these structures, which is the likely cause of any warning on its trajectory's energy. This is a second and harder search, whose top is given in place of the first one's.", "known_errors": ["Against 15 barriers of small molecules on Ru, Rh, Ir and NiAl, derived from measurements (three are those of functionals that match molecular beams, one of them RPBE), the mean absolute error was 0.41 eV (46% of the mean size) in rev-vdW-DF2, 0.50 (55%) in r²SCAN+rVV10, 0.35 (39%) in optB88-vdW and 0.16 (18%) in RPBE. On average rev-vdW-DF2 put the 7 from the gas 0.56 eV (77%) too low, the 5 splittings on the surface 0.29 eV (31%) too low and the 3 recombinations 0.28 eV (22%) too high. In rev-vdW-DF2, 29 differences between them of over 0.2 eV (0.87 on average) were 58% off, and 86% had the right sign. So rev-vdW-DF2 missed our pass mark (0.2 eV and 25%, with differences under 50% off and 85% right in sign). RPBE met it. Trends between faces are barely tested. No measured case had a halogen, a precursor or a large ligand, or was on Mo or a silicide.", "In all 26 whole reactions that were checked against tabulated enthalpies (of metal halides, carbonyls and RuO₄), all four methods put the way from the gaseous precursor to the film too far uphill, by a mean 1.6 to 1.9 eV a molecule (47% to 57% of the mean size). Their spread doesn't show this error, and how it's shared among the steps is unknown.", "A random 162 steps were searched again on PET-MAD alone, about three times as hard and from another seed. In rev-vdW-DF2 its top was over 0.1 eV lower (about 14% of a typical barrier) in 24, and that much higher in 11. Only 10 of the lower ones were converged saddles that lead to the products, and those were at most 0.5 eV lower.", "As a test of the program alone, VASP made r²SCAN+rVV10 single points on the same structures for 1099 steps of smaller fragments without spin. Its barriers differed from our DFT code's by a mean 0.004 eV (0.6% of their mean size), and by at most 0.03."], "outcome": "The top is a saddle that was converged on DFT's forces, with a negative curvature along its mode. DFT relaxations from its two sides gave the structures before and after it. Those could stop at 0.05 eV/Å, so either may be a shelf and no true minimum.", "reaction_energy_eV": {"rev-vdW-DF2": -0.32, "r²SCAN+rVV10": -0.28, "optB88-vdW": -0.26, "RPBE": -0.34, "range": "0.08 eV, 27% of their mean size (0.06 eV without RPBE)", "signs": "agree"}, "in_rev-vdW-DF2": {"apart": {"Ru(hfac)2(CO)*": "Ru to 2 Ru; O to 1 Ru (×4); C to 1 Ru (×6)", "Ru(hfac)2*": "Ru to 3 Ru; O to 1 Ru (×4); C to 1 Ru (×6)", "CO*": "C to 1 Ru"}, "along_the_path": {"before": {"eV_against_the_top_on_the_structures_mesh": -0.12, "parting_Ru1–O3_Å": 2.16, "bonded": "Ru to 3 Ru; C to 1 Ru (×7); O to 1 Ru (×3); O to 2 Ru"}, "top": {"eV_against_the_top_on_the_structures_mesh": 0.0, "parting_Ru1–O3_Å": 2.66, "bonded": "Ru to 3 Ru; C to 1 Ru (×7); O to 1 Ru (×3); O to 2 Ru"}, "after": {"eV_against_the_top_on_the_structures_mesh": -0.28, "parting_Ru1–O3_Å": 3.9, "bonded": "Ru to 4 Ru; C to 1 Ru (×7); O to 1 Ru (×4)"}}, "at_the_top": {"bonds_to_the_slab_Å": {"Ru1–Ru(s)": [2.5, 2.56, 2.68], "C2–Ru(s)": [1.87], "O4–Ru(s)": [2.18], "C5–Ru(s)": [2.17], "C6–Ru(s)": [2.21], "C8–Ru(s)": [2.22], "O9–Ru(s)": [2.04], "O18–Ru(s)": [2.29], "C19–Ru(s)": [2.16], "C20–Ru(s)": [2.33], "C22–Ru(s)": [2.17], "O23–Ru(s)": [2.1, 2.25]}, "own_bonds_Å": {"C2–O3": 1.18, "Ru1–O4": 1.99, "O4–C5": 1.39, "C5–C6": 1.45, "C6–C8": 1.47, "Ru1–O9": 2.11, "C8–O9": 1.41, "C8–C10": 1.53, "C10–F11": 1.36, "C10–F12": 1.35, "C10–F13": 1.35, "C5–C14": 1.52, "C14–F15": 1.35, "C14–F16": 1.35, "C14–F17": 1.37, "Ru1–O18": 2.08, "O18–C19": 1.4, "C19–C20": 1.48, "C20–C22": 1.45, "C22–O23": 1.38, "C22–C24": 1.53, "C24–F25": 1.38, "C24–F26": 1.35, "C24–F27": 1.35, "C19–C28": 1.53, "C28–F29": 1.36, "C28–F30": 1.35, "C28–F31": 1.36}, "bader_charge_e": -2.36, "bader_charges_e": {"Ru1": 0.83, "C2": 0.8, "O3": -1.11, "O4": -0.98, "C5": 0.43, "C6": -0.11, "C8": 0.39, "O9": -0.94, "C10": 1.74, "F11": -0.61, "F12": -0.64, "F13": -0.64, "C14": 1.73, "F15": -0.64, "F16": -0.61, "F17": -0.63, "O18": -0.99, "C19": 0.41, "C20": -0.12, "C22": 0.44, "O23": -0.96, "C24": 1.74, "F25": -0.64, "F26": -0.63, "F27": -0.61, "C28": 1.73, "F29": -0.65, "F30": -0.64, "F31": -0.61}, "work_function_eV": {"clean": 5.29, "with_it": 5.53}, "d_band_centre_of_the_bonded_atoms_when_clean_eV": -1.46, "largest_move_of_a_slab_atom_Å": 0.16, "structure_Å": "Ru1 0.00 0.00 2.00; C2 2.60 1.11 1.94; O3 2.27 0.91 3.05; O4 1.19 -1.59 2.18; C5 0.74 -2.90 2.17; C6 -0.62 -3.37 2.15; H7 -0.75 -4.37 2.60; C8 -1.87 -2.60 2.09; O9 -1.74 -1.20 1.96; C10 -2.84 -2.88 3.24; F11 -2.32 -2.44 4.42; F12 -3.07 -4.21 3.38; F13 -4.03 -2.26 3.07; C14 1.71 -3.69 3.03; F15 1.48 -5.02 2.99; F16 1.63 -3.31 4.32; F17 3.01 -3.49 2.65; O18 -1.42 1.52 2.04; C19 -1.39 2.92 2.06; C20 -2.74 3.52 2.13; H21 -2.79 4.47 2.65; C22 -3.98 2.79 2.05; O23 -4.02 1.44 1.73; C24 -5.03 3.10 3.12; F25 -6.32 3.08 2.64; F26 -4.85 4.31 3.69; F27 -4.98 2.18 4.10; C28 -0.44 3.49 3.12; F29 0.88 3.29 2.82; F30 -0.61 4.82 3.28; F31 -0.65 2.90 4.32; Ru(s) -1.24 -0.98 -0.01; Ru(s) 1.59 -1.04 0.11; Ru(s) 0.22 1.39 -0.06; Ru(s) 2.95 1.36 0.12; Ru(s) 0.26 -3.43 0.13; Ru(s) -2.48 -3.31 0.08; Ru(s) -2.54 1.33 0.05; Ru(s) -1.14 3.70 0.06; Ru(s) -3.89 3.74 0.11; Ru(s) -5.22 1.32 0.01"}}, "notes": ["Whatever has over nine atoms other than H is in a wider cell than the rest. Each energy is taken against its own cell's clean slab."], "run_times": ["a search for a fragment's poses with the learned potential PET-MAD (131 atoms): 3,618 s on 16 vCPUs (Intel Xeon 6975P-C).", "a search for a step's saddles with the learned potential PET-MAD (131 atoms): 5,281 s on 16 vCPUs (Intel Xeon Platinum 8259CL).", "rev-vdW-DF2 search for a saddle and its ends in our DFT code, with the learned potential PET-MAD choosing the steps, 2 runs (131 atoms): 1,585 to 2,960 s each on 16 vCPUs (AMD EPYC 9755, Intel Xeon 6975P-C).", "rev-vdW-DF2 relaxation of a slab in our DFT code (100 atoms): 82 s on 16 vCPUs (AMD EPYC).", "rev-vdW-DF2 single point on a slab in our DFT code, with a search for lower electronic states, 2 runs (100 atoms): 43 to 1,062 s each on 16 vCPUs (AMD EPYC).", "r²SCAN+rVV10 single point on a slab in our DFT code, with a search for lower electronic states, 2 runs (100 to 131 atoms): 330 to 1,185 s each on 16 vCPUs (AMD EPYC, AMD EPYC 9755).", "optB88-vdW single point on a slab in our DFT code, with a search for lower electronic states, 2 runs (100 to 131 atoms): 94 to 276 s each on 16 vCPUs (AMD EPYC, Intel Xeon 6975P-C).", "RPBE single point on a slab in our DFT code, with a search for lower electronic states, 2 runs (100 to 131 atoms): 73 to 211 s each on 16 vCPUs (AMD EPYC, Intel Xeon 6975P-C).", "searches for saddles and their ends with a learned potential, and not DFT (131 atoms): 36 s on one shared H100.", "a run of our DFT code that needed more memory (131 atoms): 849 s on 16 vCPUs (AMD EPYC 9755).", "rev-vdW-DF2 single point on a slab in our DFT code, with a search for lower electronic states (131 atoms): 1,190 s on 32 vCPUs (AMD EPYC 9755).", "rev-vdW-DF2 force constants of an adsorbate by finite differences in our DFT code, 6 runs (131 atoms): 2,127 to 3,288 s each on 16 vCPUs (AMD EPYC 9755, Intel Xeon 6975P-C)."]}